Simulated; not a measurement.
{"material": "amorphous Sr₅₁Si₃₉Sc₁₀ oxynitride with 32% N", "family": "silicate, aluminate and oxynitride glasses", "design": {"Al": 0, "Mg": 0, "Sr": 51, "La": 0, "Y": 0, "Sc": 10, "Ta": 0, "Ti": 0, "nitrogen": 32}, "nominal_atomic_percent": {"Sr": 22.75, "Si": 17.4, "Sc": 4.46, "O": 37.66, "N": 17.72}, "method": "A learned potential (a NEP fitted to r²SCAN) cooled 16 melts of about 399 atoms from 3706 K at 7 K/ps in LAMMPS. Anions were kept from pairing in the melts, and any percentage of N in the name is of the anions. The densities and neighbours are the potential's, at 300 K, over the 16 that stayed amorphous. The mean coordination counts the anions around a cation, which lie within 2.75 Å of Sc, 2.1 Å of Si and 3.3 Å of Sr, or 0.1 Å more for nitrogen. The neighbours are counted in the same way. The rest are means over small cells, which the potential quenched faster. r²SCAN in the DFT code relaxed the atoms without spin, in a cell whose volume the potential had set, and HSE06 was run on the result. A gap lies between a cell's highest filled and lowest empty levels at Γ, so tail and defect states count. The formation energy is from the elements' crystals and O₂ and N₂ molecules, with no correction. The quench is many orders of magnitude faster than any real melt's, and the glass has no hydrogen or pores, so a deposited film may be denser or lighter. This composition may crystallise, unmix or lose nitrogen when it is really melted.", "check_against_measurements": {"summary": "This method's density was compared with 56 measurements on bulk silicate, aluminate and oxynitride glasses, of which 23 were new after the potential's last refit. It was 4% low on average and 11% low at worst, in the only glass with Ta, and a change between two glasses was off by 3.7% (root mean square). Only one glass had Ti, and every one with nitrogen also had Mg, Sr, Sc, Y or La. The number density is the same quantity over the known mean mass, so it has the same errors. No deposited film was compared, and nor was any gap, formation energy or coordination number.", "properties": {"density": {"bar": "met", "least_change_taken_as_resolved": "8%"}, "number density": {"bar": "met", "least_change_taken_as_resolved": "8%"}}}, "density_g_per_cm3": {"mean": 3.848, "standard_error": 0.008}, "atoms_per_nm3": {"mean": 65.574, "standard_error": 0.139}, "mean_coordination": {"mean": 5.471, "standard_error": 0.016}, "formation_energy_ev_per_atom": {"mean": -2.537, "standard_error": 0.008}, "r2scan_gap_ev": {"mean": 2.643, "standard_error": 0.128}, "hse06_gap_ev": {"mean": 3.459, "standard_error": 0.119}, "each_glass_density_g_per_cm3": [3.843, 3.771, 3.84, 3.858, 3.852, 3.873, 3.873, 3.85, 3.834, 3.817, 3.9, 3.835, 3.87, 3.792, 3.882, 3.876], "neighbours": {"Sc": {"O": {"number": 3.144, "distance_angstrom": 2.132}, "N": {"number": 1.975, "distance_angstrom": 2.204}}, "Si": {"O": {"number": 2.103, "distance_angstrom": 1.664}, "N": {"number": 1.896, "distance_angstrom": 1.729}}, "Sr": {"O": {"number": 4.836, "distance_angstrom": 2.648}, "N": {"number": 1.83, "distance_angstrom": 2.816}}}, "small_cells": {"asked": 6, "relaxed": 6, "with_hse06": 6, "whose_relaxation_ended_early": 0, "with_crystalline_order": 0}, "run_times": ["a learned potential's quench at 7 K/ps in LAMMPS, 4 melts to a run, 4 runs (397 to 403 atoms): 4,090 to 4,182 s each on 4 vCPUs (AMD EPYC).", "a learned potential's quench of 6 small cells in LAMMPS (81 atoms): 199 s on 4 vCPUs (AMD EPYC).", "r²SCAN relaxation, 6 runs (78 to 83 atoms): 33 to 130 s each on 16 vCPUs (AMD EPYC, Intel Xeon).", "r²SCAN single point, 6 runs (78 to 83 atoms): 6 to 14 s each on 16 vCPUs (AMD EPYC, Intel Xeon).", "HSE06 single point, 6 runs (78 to 83 atoms): 15 to 28 s each on 16 vCPUs (AMD EPYC, Intel Xeon)."]}